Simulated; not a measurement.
{"formula": "Sr2SnS3F2", "space_group": "Pnma", "property": "lattice thermal conductivity", "of": {"temperature_K": 300}, "method": {"name": "the phonons' Boltzmann equation with three-phonon, four-phonon and isotope scattering, and wave-like tunnelling between branches, on forces from r²SCAN", "program": "The DFT code, phono3py 4.13 and FourPhonon 1.3, with our own scripts for the force constants", "known_error": "In our test of r²SCAN near 300 K on 44 crystals that are bonded in three dimensions, it lay typically 13% above single crystals' measured values and 50% above polycrystals', and one in ten was off by a factor of 2."}, "notes": ["The conductivity is a mean over directions, for the perfect lattice as it is at 0 K, whether or not that survives to this temperature.", "The force constants were fitted to the forces in 46 randomly displaced supercells, with Born charges found by perturbation theory with r²SCAN.", "The strongest bonds set the cubic forces' share, which says little of a loosely held atom.", "The carriers' medians are weighted by the heat that each mode carries, and that of the free path needn't be the product of the other two. These medians follow whichever modes still carry the heat, so more scattering can raise them.", "Branches are counted from the lowest at each wavevector.", "The phonons' mesh has 147 wavevectors, and a listed mode's share of the heat is that of all its equivalent wavevectors together. The modes nearest Γ also stand for the longer waves that the mesh misses, so their shares, and those of the lowest frequencies, depend on the mesh.", "Tunnelling between branches is in the conductivity, and is left out of the shares of the heat and of the medians.", "The grains' walls are taken to scatter every phonon. The values by axis within one grain have the bulk crystal's tunnelling.", "An element's sites are numbered in the order in which the structure lists them.", "Wavevectors q are in the reciprocal axes of the conventional cell.", "The values leave out spin–orbit coupling.", "The remaining notes are on the crystal's structure and ground state.", "The gap in r²SCAN is typically 20 to 30% too narrow, by our tests."], "values": {"conductivity_W_per_m_K": 2.1, "conductivity_by_axis_W_per_m_K": {"a": 2.6, "b": 1.7, "c": 1.9}, "isotopically_pure_conductivity_W_per_m_K": 2.1, "conductivity_in_100_nm_grains_W_per_m_K": 1.6, "conductivity_by_axis_within_one_100_nm_grain_W_per_m_K": {"a": 2.0, "b": 1.2, "c": 1.5}, "frequency_below_which_heat_is_carried_in_100_nm_grains_cm-1": {"50%": 53, "90%": 204}, "percent_of_heat_by_the_lowest_three_branches_in_100_nm_grains": 46, "lattice_thermal_diffusivity_mm2_per_s": 1.2, "isochoric_heat_capacity_MJ_per_m3_K": 1.81, "heat_carriers": {"median_free_path_nm": 27, "median_speed_km_per_s": 2.4, "median_lifetime_ps": 8.8, "percent_of_heat_capacity_that_carries_half_the_heat": 0.68}, "frequency_below_which_heat_is_carried_cm-1": {"50%": 45, "90%": 141}, "percent_of_heat_by_frequency_cm-1": {"0 to 25": 18, "25 to 50": 42, "50 to 75": 20, "75 to 100": 5, "100 to 125": 3, "125 to 150": 2, "150 to 175": 1, "175 to 200": 1, "200 to 225": 2, "225 to 250": 3, "over 250": 3}, "percent_of_heat_by_branch": {"1": 21, "2": 19, "3": 16, "4": 6, "5": 9, "6": 3, "7 to 96": 25}, "modes_that_carry_the_most_heat": [{"branch": 1, "at": "q = (1/7, 0, 0)", "equivalent_wavevectors": 2, "frequency_cm-1": 19, "speed_km_per_s": 2.4, "lifetime_ps": 63, "percent_of_heat": 3.6}, {"branch": 3, "at": "q = (1/7, 0, 0)", "equivalent_wavevectors": 2, "frequency_cm-1": 37, "speed_km_per_s": 4.5, "lifetime_ps": 18, "percent_of_heat": 3.5}, {"branch": 3, "at": "q = (0, 1/3, 0)", "equivalent_wavevectors": 2, "frequency_cm-1": 27, "speed_km_per_s": 4.4, "lifetime_ps": 24, "percent_of_heat": 3.1}, {"branch": 1, "at": "q = (0, 0, 1/7)", "equivalent_wavevectors": 2, "frequency_cm-1": 19, "speed_km_per_s": 2.3, "lifetime_ps": 59, "percent_of_heat": 3.0}, {"branch": 2, "at": "q = (1/7, 1/3, 0)", "equivalent_wavevectors": 4, "frequency_cm-1": 25, "speed_km_per_s": 2.6, "lifetime_ps": 27, "percent_of_heat": 2.7}, {"branch": 2, "at": "q = (0, 1/3, 1/7)", "equivalent_wavevectors": 4, "frequency_cm-1": 25, "speed_km_per_s": 2.5, "lifetime_ps": 28, "percent_of_heat": 2.6}, {"branch": 5, "at": "q = (1/7, 1/3, 1/7)", "equivalent_wavevectors": 8, "frequency_cm-1": 55, "speed_km_per_s": 3.5, "lifetime_ps": 8.2, "percent_of_heat": 2.6}, {"branch": 2, "at": "q = (0, 1/3, 0)", "equivalent_wavevectors": 2, "frequency_cm-1": 17, "speed_km_per_s": 2.8, "lifetime_ps": 49, "percent_of_heat": 2.5}], "heat_capacity_weighted_anharmonic_linewidth_percent_of_frequency": 2.4, "cubic_forces_at_classical_thermal_displacements_percent_of_harmonic": 20, "four_phonon_percent_of_heat_carrying_phonons_scattering": 7, "tunnelling_percent_of_conductivity": 12}, "structure": {"cell": {"a": 5.967, "b": 18.898, "c": 5.975}, "sites": [["Sr", "8d", 0.2469, 0.073, -0.0024], ["Sn", "4c", 0.343, 0.25, 0.5727], ["S", "4c", 0.2511, 0.25, -0.0238], ["S", "8d", 0.2571, 0.6326, -0.0137], ["F", "8d", 0.0008, 0.4997, 0.2525]], "relaxed_in": "r²SCAN", "starting_structure": "a measured one from the Crystallography Open Database"}, "ground_state": {"method": "r²SCAN", "program": "dft", "energy_above_hull_meV_per_atom": 0, "magnetic_order": "none"}, "notes_on_the_results": {"notes": ["The conductivity would be 7% higher without four-phonon scattering, and unchanged in the relaxation-time approximation.", "Our own correction for the longest sound waves, which phono3py's mesh samples poorly, gives 15% of the conductivity.", "Tunnelling isn't calculated again for the mean values without four-phonon scattering, with one isotope of each element and in grains, but is held at 0.25 W/(m K).", "By the fitted force constants, the lowest optical mode at Γ is 44 cm⁻¹, moving the atoms mostly along c, with 72% of its kinetic energy on Sr, 15% on F and 14% on S (12% on S2); and the lowest mode of the waves that double the cell, at q = (0, 1/2, 0), is 24 cm⁻¹, moving the atoms mostly along c, with 42% of its kinetic energy on Sr, 27% on Sn and 22% on S (14% on S2). Under 40 cm⁻¹ the fit can be off by tens of cm⁻¹, and can hide a weak instability.", "A separate calculation of its harmonic spectrum, by frozen waves, found no imaginary mode at its own wavevectors."]}, "run_times": {"this_property": ["Drawing of randomly displaced supercells: 4 s on 4 vCPUs (AMD EPYC).", "r²SCAN single point, 50 runs: from 9 s (96 atoms, 2 k-points) to 50 s (160 atoms, 3 k-points) on 16 vCPUs, summing to 19 min.", "r²SCAN DFPT permittivity and Born charges with their ground state (32 atoms, 24 k-points, further k-points of its own for the field's response): 38 s on 16 vCPUs (AMD EPYC).", "phono3py and FourPhonon, phonon Boltzmann transport with three-phonon scattering and randomly sampled four-phonon processes, after a fit of force constants to given forces (32 atoms, 147 three-phonon q-points): 6.8 min on 16 vCPUs (Intel Xeon).", "Together these used 7.0 vCPU-hours."]}}